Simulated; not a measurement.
{"material": "amorphous Ta₈₃Bi₁₇ oxide", "nominal_atomic_percent": {"Bi": 5.11, "O": 69.97, "Ta": 24.92}, "how_its_cells_were_made": "The learned potential PET-MAD-S 1.6 cooled 6 melts of about 100 atoms (starting temperature 4100 to 4500 K) at 91 to 98 K/ps, with its pressure corrected to DFT's, to 45% of their starting temperature, and then to 300 K in a few ps. VASP, in r²SCAN+rVV10 without spin, then relaxed each glass's atoms and volume at 0 K. Springs kept the hot anions from pairing. So fast a quench leaves more disorder than a real glass has, and the composition may really crystallise or unmix.", "cells": 6, "density": {"method": "The volume that VASP's r²SCAN+rVV10 gave after the learned potential's quench.", "known_error": "It was 4% from the measured density (root mean square) in 45 oxide glasses and dense films.", "g_per_cm3": 7.77}, "thermal_conductivity": {"method": "Calculated by the harmonic theory of Allen and Feldman, in r²SCAN+rVV10 without spin, by our plane-wave PAW DFT code. That relaxed each cell's atoms again at its volume, to 0.003 eV/Å, and found its force constants by perturbation theory, at 500 eV and Γ. They were interpolated to 4×4×4 wavevectors, with the long-ranged forces of the Born charges. A mode's diffusivity sums its couplings to the others by the heat flux, and we gave that sum's delta function a Gaussian's standard deviation of 1 to 1.1 meV, which is four spacings of the lower half of the modes. The modes have Bose–Einstein statistics, and the structure is frozen at every temperature. Anharmonicity, the long free paths of sound waves, any electrons' heat and a film's interfaces are left out.", "known_error": "It usually reads low, and it failed its check on films. For about 55 bulk oxide glasses at room temperature, it gave a median 0.8 of the measured value, and 0.65 to 1.1 for eight in ten. About a quarter of those were measured as diffusivities, which we multiplied by our own heat capacities. For 19 oxide and nitride films the median was 0.8 too, but that range was 0.5 to 1.6, and it predicted the changes between one laboratory's films no better than assuming none. In–Zn and In–Ga–Zn oxides read 0.45 to 0.75, and no oxide of Hf or Zr could be checked. Other temperatures are nearly unchecked, and the cold values can be much lower still, as Si₃N₄'s was at 100 K.", "numerical_tests": "In tests on three to fourteen oxide cells each, other k-points, a higher cutoff or HSE06 moved the value at 300 K by under 2%. Twice the atoms moved Al₂O₃'s by 2%, and SiO₂'s by −1 ± 8%. VASP's force constants, with our own sum, agreed within 3% in two cells.", "cautions": ["Some of these results are doubtful; see the notes after them."], "at_300_k_w_per_m_k": 0.63, "its_standard_error_over_the_cells": 0.02, "by_cell_at_300_k_w_per_m_k": {"1": 0.607, "2": 0.558, "3": 0.665, "4": 0.664, "5": 0.604, "6": 0.684}, "thermal_diffusivity_at_300_k_mm2_per_s": 0.29, "by_temperature_w_per_m_k": {"100 K": 0.332, "150 K": 0.444, "200 K": 0.525, "250 K": 0.585, "300 K": 0.63, "400 K": 0.69, "500 K": 0.724, "600 K": 0.746}, "notes_on_the_results": {"cautions": ["In cell 6, some interpolated modes away from Γ are imaginary, and are left out."]}}, "minimum_thermal_conductivity": {"method": "Cahill and Pohl's formula, for comparison, with the speeds of sound from Voigt's averages of VASP's r²SCAN+rVV10 elastic constants. For those a learned potential proposed how the ions follow a strain.", "known_error": "For about 75 oxides and nitrides, the value at 300 K was a median 1.0 times the measured one, and 0.7 to 1.6 for eight in ten. Such cells' Young's moduli average about a fifth under the measured ones, so the speeds are probably a tenth low.", "longitudinal_and_transverse_speeds_km_per_s": [3.56, 2.03], "at_300_k_w_per_m_k": 0.68, "at_high_temperature_w_per_m_k": 0.72}, "thermodynamics": {"method": "Our harmonic sums over the same r²SCAN+rVV10 modes of our DFT code, at constant volume.", "known_error": "They weren't checked against measurements. They leave out anharmonicity, expansion, the glass transition and the configurational entropy.", "heat_capacity_j_per_g_k": {"100 K": 0.128, "150 K": 0.182, "200 K": 0.224, "250 K": 0.256, "300 K": 0.28, "400 K": 0.311, "500 K": 0.33, "600 K": 0.342}, "vibrational_entropy_at_300_k_j_per_k_and_mole_of_atoms": 21.6, "zero_point_energy_mev_per_atom": 68.8}, "vibrations": {"method": "Our sums over the same harmonic r²SCAN+rVV10 modes and Allen–Feldman diffusivities of our DFT code, with the cells pooled. A participation ratio is 1 where all atoms share a mode's energy equally.", "known_error": "They weren't checked against measurements. In four cells of various glasses, VASP's wavenumbers agreed within about 5 cm⁻¹ (root mean square). So small a cell describes the lowest band poorly, and overstates a localised mode's participation ratio.", "columns": ["per cent of the modes", "their mean diffusivity in mm²/s", "per cent of the conductivity at 300 K", "their mean participation ratio at Γ", "per cent of the infrared intensity at Γ, by the Born charges of every cell"], "by_wavenumber_per_cm": {"0 to 100": [13.2, 0.425, 25.5, 0.23, 0.9], "100 to 200": [18.1, 0.294, 23.4, 0.34, 4.8], "200 to 300": [16.1, 0.273, 17.9, 0.37, 13.0], "300 to 400": [13.6, 0.274, 13.7, 0.33, 14.1], "400 to 500": [10.9, 0.194, 6.8, 0.25, 11.0], "500 to 600": [7.3, 0.182, 3.5, 0.15, 17.7], "600 to 700": [8.8, 0.242, 4.6, 0.2, 24.4], "700 to 800": [4.0, 0.25, 1.8, 0.19, 8.1], "800 to 900": [4.3, 0.357, 2.1, 0.21, 4.2], "900 to 1000": [3.6, 0.171, 0.7, 0.13, 1.7], "1000 to 1100": [0.2, 0.023, 0.0, 0.06, 0.0]}}, "dielectric_response": {"method": "Perturbation theory in r²SCAN+rVV10 by our DFT code, on a shifted 2×2×2 mesh, with the ions' part from the harmonic modes at Γ. One soft mode can dominate that part in a cell, so these are medians over every cell.", "known_error": "These weren't themselves checked against measurements. In 356 oxide cells both constants were a median 2% above those of a method in VASP, whose static constant erred by about 25% against measured oxides. That one was 1.6 to 1.8 times too high for five of nine films with much La or Zr, and only 0.4 to 0.6 of the four highest measured constants, those of Nb₂O₅, SrTa₂O₆, LaLuO₃ and a bismuth borate.", "electronic_dielectric_constant": 4.44, "static_dielectric_constant": 21.9, "mean_born_charges_e": {"Bi": 4.43, "O": -2.54, "Ta": 6.24}}, "run_times": ["r²SCAN+rVV10 relaxation, perturbation theory with a field and Allen–Feldman sums in our DFT code, 6 runs (100 atoms): 586 to 688 s each on 16 vCPUs (AMD EPYC)."]}